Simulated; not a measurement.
{"formula": "CoNi3Si8", "space_group": "Pm-3m", "property": "relaxed structure and formation energy", "method": {"name": "r²SCAN", "program": "dft", "known_error": "On alloys and other crystals with few anions or none in our tests, it missed measured formation enthalpies by 0.05 eV per atom and volumes by 1.5% on average. Its competing phases and elements may have used one too. Put on one zero, their energies agreed within 0.13 meV per atom in nine of ten, but about one magnetic run in fifty ended in another state."}, "notes": ["A learned potential took the relaxation's first steps, and DFT finished it. No distortion of lower symmetry was looked for, except any that an order of spins or orbitals brings, so the crystal may be unstable against one.", "The hull is built from a list of measured and predicted phases of these elements, in the same method. Most of those were relaxed by a learned potential and then loosely by DFT, which in a few left the potential's cell as it was.", "In our tests the cohesive energies of 22 transition metals missed by 0.4 eV per atom on average, and a compound carries its elements' errors in proportion.", "The states at the Fermi level are averaged over about 0.1 eV.", "The formation energy is relative to ferromagnetic fcc Co (lower in r²SCAN than its usual form), ferromagnetic fcc Ni and diamond Si.", "Our list of phases has no other structure of this formula, so none was compared.", "r²SCAN puts the magnetic metals Cr, Fe and Co too low in energy beside many of their compounds, so one that has been made can seem unstable, most of all where that element is among its competing phases. In our tests, the formation energies of CoSb, Co₂P, Zr₂Co, HfCo₂, FeGe, FeSi and Cr₃Si lay about 0.1 to 0.2 eV per atom above measured ones, but those of Pt's alloys with Cr or Fe (CrPt₃, FePt, FePt₃ and Fe₃Pt) lay about as far below."], "values": {"formation_energy_eV_per_atom": -0.405, "energy_above_hull_meV_per_atom": 0, "cohesive_energy_eV_per_atom": 5.07, "band_gap_eV": 0.0, "states_at_fermi_level_per_eV_per_atom": 0.14, "unenhanced_sommerfeld_coefficient_mJ_per_K2_per_mol_of_atoms": 0.33, "density_g_per_cm3": 4.98, "volume_Å3_per_atom": 12.77, "magnetic_order": "none", "dimensions_of_bonding": 3, "is_polar": false, "nearest_neighbours_Å": {"Co–Si": 2.3, "Ni–Si": 2.32}, "neighbours": {"Co": "8 Si at 2.30 Å [cube]", "Ni": "8 Si at 2.32 Å [cube]", "Si": "1 Co at 2.30 Å, 3 Ni at 2.32 Å and 6 Si (3 at 2.65 and 3 at 2.70 Å)"}, "shortest_distances_of_other_pairs_Å": {"Co–Ni": 3.78, "Ni–Ni": 3.78}, "lowest_mixture_of_other_formulas": [{"formula": "NiSi2", "space_group": "Fm-3m", "share_of_atoms": 0.5, "formation_energy_eV_per_atom": -0.351, "structure_is_from": "the Materials Project"}, {"formula": "CoNiSi4", "space_group": "R-3m", "share_of_atoms": 0.5, "formation_energy_eV_per_atom": -0.422, "structure_is_from": "the Materials Project"}], "energy_above_that_mixture_meV_per_atom": -18}, "structure": {"cell": {"a": 5.351}, "sites": [["Co", "1a", 0, 0, 0], ["Ni", "3c", 0, 0.5, 0.5], ["Si", "8g", 0.2481, 0.2481, 0.2481]], "relaxed_in": "r²SCAN", "before_relaxation": {"source": "an ordered model of a disordered alloy, made by putting other elements into a structure from the Materials Project or the Crystallography Open Database and relaxing it with the learned potential PET-OMat", "space_group": "Pm-3m", "cell": {"a": 5.397}, "sites": [["Co", "1a", 0, 0, 0], ["Ni", "3c", 0, 0.5, 0.5], ["Si", "8g", 0.2479, 0.2479, 0.2479]]}}, "notes_on_the_results": {"notes": ["No lower state came from starting with parallel or opposed spins."]}, "run_times": {"relaxation_and_ground_state": ["The learned potential PET-OMat, first guess at the structure, which DFT may not use (12 atoms): 7 s on 4 vCPUs (Intel Xeon).", "r²SCAN single point, 7 runs: from 5 s (12 atoms, 256 k-points, light settings) to 16 s (24 atoms, 128 k-points, spin-polarised, light settings) on 4 vCPUs (AMD EPYC), summing to 57 s.", "r²SCAN single point (24 atoms, 128 k-points, spin-polarised, light settings): 14 s on 16 vCPUs (AMD EPYC).", "r²SCAN relaxation (12 atoms, 256 k-points, 5 steps): 9 s on 4 vCPUs (AMD EPYC).", "r²SCAN single point with band energies (12 atoms, 500 k-points, bands at 68 k-points): 12 s on 4 vCPUs (AMD EPYC).", "Together these used 9.4 vCPU-minutes."]}}